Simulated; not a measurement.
{"formula": "Sr3CaPu2N6", "space_group": "C2/m", "property": "effective masses", "method": {"name": "r²SCAN without spin–orbit coupling or phonons, as the bare bands' conductivity masses, averaged over each edge's carriers at 300 K", "program": "The DFT code and BoltzTraP2 26.3.1", "known_error": "We have no test on magnets or on bands as narrow as its electrons', whose masses depend strongly on the functional, and whose real carriers often hop as small polarons."}, "notes": ["A carrier's mass is the harmonic mean over directions.", "The distance to the next band is the least at one k-point, among the states within 0.1 eV of the edge.", "A density-of-states mass is that of one band with both spins which would hold as many carriers.", "The moments are held in their order, which a real crystal may have lost at 300 K. Another order, even of nearly the same energy, can halve or double a heavy mass.", "In reality an actinide's 5f bands are much changed by spin–orbit coupling and by correlation, which are left out, so the figures for any edge that is made of them are only a rough guide.", "Coordinates of k are in the reciprocal axes of the conventional cell.", "The remaining notes are on the crystal's structure and ground state.", "A partly filled 5f shell has several states in r²SCAN, and a calculation can end in one that is up to 0.1 eV per atom above the lowest, with another gap and another ranking of the magnetic orders.", "r²SCAN puts the filled 5f levels of plutonium too high and the empty ones too low, so the real gap may be much wider than r²SCAN's.", "r²SCAN can choose the wrong magnetic order, or give one to a crystal that really has none."], "caution": "Some of these results are doubtful; see the notes after them.", "structure": {"cell": {"a": 15.075, "b": 3.678, "c": 7.365, "beta": 105.4}, "sites": [["Sr", "2a", 0, 0, 0], ["Sr", "4i", 0.3366, 0, 0.6585], ["Ca", "2c", 0, 0, 0.5], ["Pu", "4i", 0.3315, 0, 0.1779], ["N", "4i", 0.1651, 0, 0.6157], ["N", "4i", 0.1896, 0, 0.0907], ["N", "4i", 0.4712, 0, 0.2371]], "relaxed_in": "r²SCAN", "starting_structure": "a calculated one from the Alexandria database"}, "values": {"electron_mass_mₑ": 5.6, "electron_masses_by_direction_mₑ": {"at 3° from a": 4.5, "along b": 5.9, "at 3° from the normal to the ab plane": 7.0}, "electron_density_of_states_mass_mₑ": 5.0, "effective_density_of_conduction_states_at_300_K_per_cm3": 2.8e+20, "conduction_bottom_at": "near k = (0, 0, 0.33)", "distance_to_the_next_conduction_band_of_its_spin_eV": 0.01, "distance_to_the_conduction_bottom_of_the_other_spin_eV": 0.44, "hole_mass_mₑ": 1.1, "hole_masses_by_direction_mₑ": {"at 2° from the normal to the ab plane": 0.63, "along b": 1.2, "at 2° from a": 2.6}, "hole_density_of_states_mass_mₑ": 0.71, "effective_density_of_valence_states_at_300_K_per_cm3": 1.5e+19, "valence_top_at": "zone-boundary point k = (1, 0, 0)", "distance_to_the_next_valence_band_of_its_spin_eV": 0.33, "distance_to_the_valence_top_of_the_other_spin_eV": 0.49}, "ground_state": {"method": "r²SCAN", "program": "dft", "energy_above_hull_meV_per_atom": 0, "magnetic_order": "ferromagnetic", "kind_of_order_is_decided_in_this_method": false}, "notes_on_the_results": {"notes": ["HSE06 puts the conduction bottom at zone-boundary point k = (1, 0, 0), so the electrons' masses may differ from these.", "The gap of these bands, 0.51 eV, is well under HSE06's, 1.56, so their edges may be other states than the real ones, or have other shapes.", "The remaining notes are on the crystal's structure and ground state.", "The ground state's moments on plutonium are the spins alone, without the orbital moments that spin–orbit coupling brings. The real moments on plutonium, and their order, may be quite different, or they may vanish.", "The magnetic order is undecided, since the lowest states are too close to rank with confidence."]}, "run_times": {"this_property": ["r²SCAN single point with band energies, 6 runs (12 atoms, 640 k-points, spin-polarised): from 47 s (bands at 295 k-points) to 1.9 min (bands at 320 k-points) on 16 vCPUs, summing to 6.5 min.", "BoltzTraP2, band interpolation and Boltzmann transport (12 atoms, 9 bands, 566 irreducible k-points): 9 s on 4 vCPUs (AMD EPYC).", "Together these used 1.8 vCPU-hours."]}}